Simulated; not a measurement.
{"formula": "Ag2BeGeO4", "space_group": "I-4", "property": "electric field gradients and quadrupole couplings", "method": {"name": "r²SCAN", "program": "dft", "known_error": "In our tests on 74 crystals, 83 quadrupole couplings of various elements lay typically 10% from the measured ones, and within 25% four times in five, though small ones can be far off."}, "notes": ["The gradients are for atoms at rest. Vzz is the tensor's principal value of largest size. A coupling is the size of eQVzz/h, for the isotope's tabulated quadrupole moment Q (Stone, IAEA, INDC(NDS)-0833, 2021). A site's number counts its element's sites in the structure's order.", "The remaining notes are on the crystal's structure and ground state.", "r²SCAN puts Cu's and Ag's filled d levels too high, so such a compound's gap is typically 0.8 to 1.5 eV too narrow, and can close."], "values": {"sites": {"Ag1": {"Vzz_1e21_V_per_m2": 8.72, "asymmetry": 0.0}, "Ag2": {"Vzz_1e21_V_per_m2": 7.51, "asymmetry": 0.0}, "Be": {"Vzz_1e21_V_per_m2": 0.012, "asymmetry": 0.0, "isotope": "9Be", "quadrupole_coupling_size_MHz": 0.016, "highest_NQR_line_MHz": 0.008}, "Ge": {"Vzz_1e21_V_per_m2": 0.0}, "O": {"Vzz_1e21_V_per_m2": 7.69, "asymmetry": 0.33, "Vzz_axis": "towards a neighbouring Ge", "isotope": "17O", "quadrupole_coupling_size_MHz": 4.76, "highest_NQR_line_MHz": 1.4}}}, "structure": {"cell": {"a": 4.955, "c": 7.67}, "sites": [["Ag", "2a", 0, 0, 0], ["Ag", "2c", 0, 0.5, 0.25], ["Be", "2b", 0, 0, 0.5], ["Ge", "2d", 0, 0.5, 0.75], ["O", "8g", 0.134, 0.2408, 0.6194]], "relaxed_in": "r²SCAN", "starting_structure": "a calculated one from the Alexandria database"}, "ground_state": {"method": "r²SCAN", "program": "dft", "energy_above_hull_meV_per_atom": 19, "magnetic_order": "none"}, "notes_on_the_results": {"notes": ["By Löwdin's projections, O's p orbital along the axis of Vzz holds 1.55 electrons, and the two across it 1.76 each on average. These counts move charge from anions to cations, so they compare only between sites with like neighbours, and to about 0.03 electron. They can explain a change of tens of percent in a gradient, but no smaller one.", "At Ge, Vzz is under 0.005 in size, and is counted as zero."]}, "run_times": {"this_property": ["r²SCAN single point with electric field gradients (8 atoms, 432 k-points): 15 s on 4 vCPUs (Intel Xeon).", "r²SCAN single point (8 atoms, 432 k-points): 18 s on 4 vCPUs (Intel Xeon).", "Together these used 2.2 vCPU-minutes."]}}